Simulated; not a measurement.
{"formula": "KNiAl2(PO4)3·2H2O", "space_group": "C2/c", "property": "refractive index and optical absorption", "method": {"name": "r²SCAN+U by independent particles, moved to HSE06's gap, without excitons, local fields, phonons or spin–orbit coupling", "program": "dft", "known_error": "We have no test on magnets, and in our tests on 54 other crystals with direct gaps over 1.2 eV, it missed the refractive index measured below the gap by 3% on average."}, "notes": ["In a magnet one shift for all transitions is crude, and those within an ion's own shell, which colour many such crystals, are missing.", "The onsets share the error of HSE06's gap. In our tests on 44 magnetic insulators of 3d metals, HSE06 missed the measured gap, mostly an edge of absorption, by 0.7 eV on average, and was usually too wide.", "Coordinates of k are in the reciprocal axes of the conventional cell.", "The remaining notes are on the crystal's structure and ground state.", "In our tests on oxides of divalent Mn or Ni, the gap in r²SCAN with a U was mostly too narrow, by up to 1.8 eV.", "r²SCAN+U can choose the wrong magnetic order, or give one to a crystal that really has none."], "caution": "The crystal's structure or ground state is in some doubt; see the notes after the results.", "values": {"refractive_index_at_long_wavelengths": 1.57, "electronic_permittivity": 2.46, "refractive_index_at_589_nm": 1.58, "refractive_index_at_589_nm_by_polarisation": {"along c": 1.56, "perpendicular to the bc plane": 1.57, "along b": 1.6}, "birefringence_at_long_wavelengths": 0.031, "birefringence_at_589_nm": 0.032, "abbe_number": 82, "onset_of_direct_absorption_at_1_per_μm_eV": 6.09, "onset_above_band_gap_eV": 0.04, "onset_of_direct_absorption_at_10_per_μm_eV": 8.55, "direct_absorption_at_589_nm_per_μm": 0, "efficiency_of_an_ideal_solar_cell_0.5_μm_thick_by_direct_absorption_percent": 0.0}, "structure": {"cell": {"a": 13.067, "b": 10.074, "c": 8.709, "beta": 107.88}, "sites": [["K", "4e", 0, 0.1361, 0.25], ["Ni", "4e", 0, 0.7777, 0.25], ["Al", "8f", 0.1712, 0.4234, 0.5724], ["H", "8f", 0.1461, 0.2773, 0.0471], ["H", "8f", 0.1498, 0.127, 0.9985], ["P", "4e", 0, 0.5027, 0.25], ["P", "8f", 0.2086, 0.1247, 0.6751], ["O", "8f", 0.0621, 0.4121, 0.3876], ["O", "8f", 0.0727, 0.3996, 0.6946], ["O", "8f", 0.0963, 0.0957, 0.6822], ["O", "8f", 0.1026, 0.2038, 0.9878], ["O", "8f", 0.2052, 0.4171, 0.1655], ["O", "8f", 0.2257, 0.0462, 0.5332], ["O", "8f", 0.2323, 0.2723, 0.6574]], "relaxed_in": "r²SCAN+U (U = 2.4 eV on Ni)", "starting_structure": "a calculated one from the Materials Project"}, "ground_state": {"method": "r²SCAN+U", "program": "dft", "energy_above_hull_meV_per_atom": 0, "magnetic_order": "ferromagnetic", "kind_of_order_is_decided_in_this_method": false}, "notes_on_the_results": {"notes": ["Every transition is moved up by 1.26 eV, which makes the least direct gap 6.07 eV, as in HSE06. That is also its band gap, to within 0.02 eV.", "The transition across r²SCAN+U's least direct gap, at the zone-boundary point k = (0.5, 0.5, 0), is weak: its Kane energy 2|p|²/m is 0.03 eV, as a mean over polarisations. That is summed over the 2 transitions within about 0.03 eV of the lowest. No transition at that point up to 3.0 eV higher has a mean Kane energy of 1 eV.", "Some polarisation reaches 1 per μm at 6.07 eV, and at 6.94 eV all of them do, a spread of 0.87 eV. The first polarisation lies along b and the last along c, 90° apart. In between, the strongest absorption falls back to 0.49 per μm, at 6.49 eV.", "Up to 13 eV, the mean ε₂, smoothed by 0.1 eV, has a peak of 0.18 at 6.3 eV.", "The remaining notes are on the crystal's structure and ground state.", "The magnetic order is undecided, since the lowest states are too close to rank with confidence."]}, "run_times": {"this_property": ["HSE06 single point with band energies (50 atoms, 12 k-points, bands at 6 k-points, spin-polarised): 2.5 min on 16 vCPUs (AMD EPYC).", "r²SCAN+U single point with independent-particle optics, 2 runs (50 atoms, 84 k-points, spin-polarised): 2.1 min (1 k-point for the optics, 95 empty bands) and 27 min (138 empty bands, k·p interpolation between the k-points) on 16 vCPUs (AMD EPYC).", "Together these used 8.5 vCPU-hours."]}}